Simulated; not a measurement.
{"formula": "K2Si4O9", "space_group": "P6_3/m", "property": "the formation energy and the cohesive energy", "method": {"name": "the RPA on formation and cohesion, starting from the crystal as relaxed in r²SCAN", "program": "VASP 6.6.1", "as_run": ["VASP calculated the energy by the RPA, with exact exchange, on r²SCAN's orbitals, for the structure that r²SCAN relaxed, and moved no atom."], "by_quantity": ["formation energy: RPA"], "in_general": "Exact exchange plus correlation in the random-phase approximation (RPA), on r²SCAN's orbitals, for the relaxed crystal, its elements and most free atoms, without vibrations. It takes metals and magnets. In our tests it missed 41 measured formation enthalpies by 0.05 eV per atom on average, and r²SCAN by 0.07. Twelve light insulators' cohesive energies were 0.1 to 0.4 eV per atom below the measurements in Goldzak et al. (2022). VASP gives the exchange and correlation energies. In a second check, our DFT code repeats them for the crystal and most elements, but no free atom. Our own scripts combine and extrapolate runs with several cutoffs, k-meshes, boxes and frozen cores.", "caveats": ["In our tests the RPA bound most nonmagnetic oxides and fluorides too weakly, usually by under 0.1 eV per atom, and at worst by about 0.2.", "The error is judged from the changes with the k-mesh and from tests against a second program. It leaves out the RPA's own error.", "The RPA's orbitals, r²SCAN's and not PBEsol's, were chosen here partly because they matched measured energies and volumes slightly better, in tests that may have included this crystal."]}, "notes": ["VASP calculated the energy by the RPA, with exact exchange, on r²SCAN's orbitals, for the structure that r²SCAN relaxed, and moved no atom.", "The exact exchange has a correction for the frozen outer core of Si, from separate runs with and without those shells in the valence.", "The error is judged from the changes with the k-mesh and from tests against a second program. It leaves out the RPA's own error. Between two forms of one formula the elements cancel, which usually leaves an error of 0.01 to 0.025 eV per atom. The calculations went as far as 18 k-points for K₂Si₄O₉, with reduced cutoffs on the finest mesh."], "values": {"formation_energy_by_the_RPA_in_eV_per_atom": -2.91, "cohesive_energy_by_the_RPA_in_eV_per_atom": null}, "structure": {"cell": {"a": 6.615, "c": 9.532}, "sites": [["K", "4f", "1/3", "2/3", 0.0569], ["Si", "2b", 0, 0, 0], ["Si", "6h", 0.3652, 0.1307, 0.25], ["O", "6h", 0.4907, 0.4173, 0.25], ["O", "12i", 0.0212, 0.7896, 0.6061]], "relaxed_in": "r²SCAN", "starting_structure": "a measured one from the Crystallography Open Database"}, "notes_on_the_results": {"notes": ["Formation energy by the RPA: −2.91 ± 0.03 eV per atom, from bcc K (space group Im-3m), Si (space group Fd-3m) and O₂ molecules, whose energies were found beforehand. Solid K and Si are as r²SCAN+rVV10 relaxed them.", "r²SCAN itself gives a formation energy of −2.862 eV per atom. In our tests the RPA bound most nonmagnetic oxides and fluorides too weakly, usually by under 0.1 eV per atom, and at worst by about 0.2.", "There is no cohesive energy by the RPA, since this set-up has no energy for a free atom of K. r²SCAN itself gives a cohesive energy of 5.92 eV per atom."], "on_the_method": {"uncertainty_of_the_calculation": {"formation energy": "0.03 eV per atom"}}}, "run_times": {"this_calculation": ["Choice of k-meshes: 2 s on 4 vCPUs (Intel Xeon).", "VASP, r²SCAN ground state, 4 runs (30 atoms): from 96 s (4 k-points) to 6.5 min (6×6×6 k-mesh) on 16 vCPUs (AMD EPYC), summing to 13 min.", "VASP, RPA@r²SCAN total energy with its ground state (30 atoms, 4 k-points, 540 eV cutoff, all bands, 360 eV response cutoff): 7.7 h on 32 vCPUs (AMD EPYC).", "VASP, EXX@r²SCAN energy with its ground state, 2 runs (30 atoms, 2×2×2 k-mesh): 3.6 to 4.4 min each on 16 vCPUs (AMD EPYC).", "VASP, RPA@r²SCAN total energy at reduced cutoffs with its ground state, 3 runs (30 atoms, 400 eV cutoff, bands to 220 eV, 150 eV response cutoff): from 11 min (4 k-points) to 1.8 h (18 k-points) on 32 vCPUs, summing to 2.5 h.", "Together these used 332 vCPU-hours."]}}